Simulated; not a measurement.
{"formula": "Sr3CaRhO6", "space_group": "R-3c", "property": "magnetic ground state among collinear orders", "method": {"name": "r²SCAN", "program": "dft", "known_error": "On insulators without a U in our tests, it told rightly whether a magnet has a net moment or is an antiferromagnet in 124 of 135, missed measured ordered moments by 0.4 μB on average, and gave an order to 9 of 22 that really have none."}, "notes": ["The moments are spins alone, and a site's is that within a sphere whose radius is about 0.4 of its atom's shortest bond. That holds only a third to three quarters of a 4d or 5d ion's spin."], "caution": "Some of these results are doubtful; see the notes after them.", "values": {"magnetic_order": "ferromagnetic", "kind_of_order_is_decided_in_this_method": true, "net_moment_μB_per_formula_unit": 1.0, "magnetisation_T": 0.075, "site_moments_μB": {"Rh": 0.53, "O": [0.08, 0.01]}, "list_of_orders_from_another_structure_or_filling": [{"order": "parallel spins", "energy_meV_per_magnetic_atom": 0}, {"order": "spins opposed in all of the Rh–Rh pairs at 5.72 Å, 1/3 at 5.92 Å and all at 6.75 Å", "energy_meV_per_magnetic_atom": 3.1}, {"order": "spins opposed in none of the Rh–Rh pairs at 5.72 Å, 2/3 at 5.92 Å and half at 6.75 Å", "energy_meV_per_magnetic_atom": 3.3}, {"order": "spins opposed in all of the Rh–Rh pairs at 5.72 Å, 1/3 at 5.92 Å and half at 6.75 Å", "energy_meV_per_magnetic_atom": 5.4}]}, "structure": {"cell": {"a": 9.716, "c": 11.435}, "sites": [["Sr", "18e", 0.3653, 0, 0.25], ["Ca", "6a", 0, 0, 0.25], ["Rh", "6b", 0, 0, 0], ["O", "36f", 0.0238, 0.1794, 0.395]], "relaxed_in": "r²SCAN", "starting_structure": "a calculated one from the Materials Cloud three-dimensional crystals database, as copied in the data set Massive Atomic Diversity"}, "ground_state": {"method": "r²SCAN", "program": "dft", "energy_above_hull_meV_per_atom": 0}, "notes_on_the_results": {"notes": ["By their coarse meshes of k-points, the list's energies can be several meV off.", "The runs in the list of orders had another structure, spin state or filling of the orbitals than the ground state, so their energies don't measure the coupling of its spins.", "This is the lowest state found from 16 collinear starts. The list's distances and energies, per Rh, are from rougher runs with fewer k-points, on one structure close to the final one. With the two compared states relaxed and with the full k-points, the best other state lies 3.2 meV per Rh higher. The list leaves out further states, from +6.9 up.", "Parallel spins gain 31 meV per Rh on leaving the crystal's symmetry, under which the electrons share a degenerate level's orbitals equally. That comes from filling some of those orbitals rather than others, together with the distortion, and mostly from the filling if the atoms hardly move.", "A distortion to a lower symmetry strains the crystal by up to 0.8% and shifts atoms by up to 0.04 Å, which is averaged out in the structure that is given. Before that averaging, Rh has 6 O (2 at 2.01, 2 at 2.02 and 2 at 2.07 Å).", "Without a U, the gap in r²SCAN of a compound with moments on an open d shell can be several times too narrow.", "The ground state leaves out spin–orbit coupling, which is strong on Rh, and can change or remove the moments, and with them the order and any gap."]}}